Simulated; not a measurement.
{"formula": "Ac3NpO6Cl3", "space_group": "P6_3/m", "property": "refractive index and optical absorption", "method": {"name": "r²SCAN by independent particles, moved to HSE06's gap, without excitons, local fields, phonons or spin–orbit coupling", "program": "dft", "known_error": "We have no test on magnets, and in our tests on 54 other crystals with direct gaps over 1.2 eV, it missed the refractive index measured below the gap by 3% on average."}, "notes": ["Spin–orbit coupling, which is left out, splits a partly filled f shell, and may change the gap and this spectrum markedly.", "The onsets share the error of HSE06's gap. We have no test on such magnets, and in our tests on four magnetic dioxides of actinides HSE06 missed the measured gap by 0.3 eV on average.", "The remaining notes are on the crystal's structure and ground state.", "A partly filled 5f shell has several states in r²SCAN, and a calculation can end in one that is up to 0.1 eV per atom above the lowest, with another gap and another ranking of the magnetic orders.", "The ground state's moments on neptunium are the spins alone, without the orbital moments that spin–orbit coupling brings. The real moments on neptunium, and their order, may be quite different, or they may vanish.", "r²SCAN puts the filled 5f levels of neptunium too high and the empty ones too low, so the real gap may be much wider than r²SCAN's, as it was by 1.5 to 2 eV in our tests of three dioxides.", "r²SCAN can choose the wrong magnetic order, or give one to a crystal that really has none."], "caution": "Some of these results are doubtful; see the notes after them.", "structure": {"cell": {"a": 9.794, "c": 5.732}, "sites": [["Ac", "6h", 0.4026, 0.0897, 0.25], ["Np", "2c", "1/3", "2/3", 0.25], ["O", "12i", 0.1584, 0.5219, 0.014], ["Cl", "6h", 0.0529, 0.8075, 0.25]], "relaxed_in": "r²SCAN", "starting_structure": "a guess, made by putting other elements into another crystal's structure, and relaxing or resizing it with learned potentials"}, "values": {"refractive_index_at_long_wavelengths": 2.02, "electronic_permittivity": 4.07, "refractive_index_at_589_nm": 2.06, "refractive_index_at_589_nm_by_polarisation": {"across c": 2.04, "along c": 2.1}, "birefringence_at_long_wavelengths": 0.052, "birefringence_at_589_nm": 0.062, "abbe_number": 30, "onset_of_direct_absorption_at_1_per_μm_eV": 3.31, "onset_above_band_gap_eV": 0.06, "onset_of_direct_absorption_at_10_per_μm_eV": 4.71, "direct_absorption_at_589_nm_per_μm": 0, "efficiency_of_an_ideal_solar_cell_0.5_μm_thick_by_direct_absorption_percent": 1.2}, "ground_state": {"method": "r²SCAN", "program": "dft", "energy_above_hull_meV_per_atom": 0, "magnetic_order": "antiferromagnetic", "kind_of_order_is_decided_in_this_method": false}, "notes_on_the_results": {"notes": ["Every transition is moved up by 1.80 eV, which makes the least direct gap 3.31 eV, as in HSE06. The band gap in HSE06 is 3.25 eV, and without phonons nothing is absorbed between the two.", "The transition across r²SCAN's least direct gap, at H, is weak: its Kane energy 2|p|²/m is 0.06 eV, as a mean over polarisations (0.00 across c and 0.18 along c). No transition at that point up to 3.0 eV higher has a mean Kane energy of 1 eV.", "Some polarisation reaches 1 per μm at 3.31 eV, and each has done so by 3.64 eV. But they don't all reach it at once until 4.45 eV. By axis, it is first reached at 3.64 eV across c and 3.31 eV along c.", "Up to 10 eV, the mean ε₂, smoothed by 0.1 eV, has peaks of 3.8 at 5.8 eV and 1.8 at 7.8 eV.", "The shift exceeds the gap that it corrects, so the strength of the absorption near the edge is uncertain. Where that absorption is strong, the index is uncertain too, even at long wavelengths. In a magnet one shift for all transitions is crude, and those within an ion's own shell, which colour many such crystals, are missing. With Np, spin–orbit coupling could lower the edge by anything from almost nothing to about 1.2 eV, and no value from this spectrum is corrected for that. If p, d or f levels of Np form a band edge, spin–orbit coupling mixes them, which can brighten a weak or forbidden transition, though not one that parity forbids, and can shrink the spread between polarisations. r²SCAN misplaces the f levels of Np, so the transitions from or to them are unreliable.", "The remaining notes are on the crystal's structure and ground state.", "The magnetic order is undecided, since the lowest states are too close to rank with confidence."]}, "run_times": {"this_property": ["HSE06 single point with band energies, 2 runs (26 atoms, 12 k-points, bands at 2 k-points, spin-polarised): 4.9 to 5.0 min each on 32 vCPUs (AMD EPYC).", "PBEsol+U single point, 2 runs (26 atoms, 12 k-points, spin-polarised): 25 to 39 s each on 4 vCPUs (AMD EPYC).", "PBEsol+U search for the lowest filling of the orbitals (26 atoms, 12 k-points, spin-polarised, light settings): 75 s on 4 vCPUs (AMD EPYC).", "r²SCAN single point with independent-particle optics, 2 runs (26 atoms, 112 k-points, spin-polarised): 71 s (1 k-point for the optics, 137 empty bands) and 28 min (190 empty bands, k·p interpolation between the k-points) on 16 vCPUs (AMD EPYC).", "Together these used 13 vCPU-hours."]}}